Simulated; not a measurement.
{"material": "amorphous Ho₂O₃ on monolayer WSe₂", "family": "amorphous insulators on monolayer channels", "design": {"channel": "WSe2", "host": "Ho", "guest": null, "share": 0.4, "nitrogen": 0}, "what": "one periodic stack of partly crystallised Ho₂O₃ and monolayer WSe₂, with two interfaces", "formula": "Ho46W12H8O73Se24", "method": "A stack is periodic, with one perfect trigonal prismatic sheet of 12 formula units between the two faces of a film of the insulator. The film was melted and quenched alone by the learned potential PET-MAD, with every mass set to 25 u, and four hydrogens on each face, which extra anions balance (two H₂O in an oxide). Restraints kept it within 21 Å, the anions apart, and each hydrogen on an anion near its face. That potential, with D3's dispersion, laid the sheet on the film and set the stack's height. Then r²SCAN+rVV10 relaxed its atoms for up to about eight steps at Γ, and r²SCAN at one other k-point lined up the sheet and the film's middle by the potentials at their atoms. The insulator's edges are medians over 6 cells of the glass alone, which PET-MAD quenched and r²SCAN relaxed. They are from PBE0 with 1/ε∞ of exact exchange, in one snapshot of PET-MAD's zero-point and 300 K vibrations. The sheet is cut from the 2H crystal, as r²SCAN+rVV10 relaxes that. Its edges are the free sheet's in HSE06, each moved as spin–orbit coupling moves r²SCAN's. The code is our DFT code, but for the crystal, the spin–orbit shifts and the glass's ε∞, which are VASP's.", "check_against_measurements": {"summary": "This method failed its check, against 20 barriers for holes by photoemission on MoS₂ and WS₂ of one or more layers. A change of insulator was 1.31 eV off (root mean square), where 0.5 was allowed and predicting no change gives 1.28. The values were 1.0 eV off, and the worst, one each of TiO₂ and ZnO, 2.5 eV. Three changes of channel on silica were 0.95 eV off, against 0.57. Six conduction edges by internal photoemission were from 0.4 eV too low to 1.4 eV too high. These figures are from before hydrogen was tethered to the anions in the melt. The channel's gap, which the barrier for electrons subtracts, is unchecked, as are the density, the permittivity and the bonds.", "properties": {}}, "known_limit": "Where our DFT code holds a lanthanide's 4f shell in the core, it uses pslibrary's PAW files with an added f projector. That projector was set by agreement with VASP, so a repeat in VASP isn't wholly independent.", "caveats": ["The barriers rest on the dipoles of the film's faces, which the potential and the assumed amount of hydrogen set, and the standard errors leave that out. The potential feels no long-range field, and nothing keeps a film unpolarised. So a stack's barriers are for the film's middle, between faces whose own can differ by 2 eV. An insulator that is grown on a sheet may meet it quite differently, and its screening of the sheet's gap isn't included.", "A stack has a gap if r²SCAN gives it over 0.3 eV at its one k-point. The others are averaged in, and the mean is unsound if they are the majority.", "The learned potential treated Ho as Y. DFT has Ho with its 4f shell in the core, so the edges leave out any 4f levels.", "By our own rule, a cell is partly crystallised if its cations' strongest Bragg peak is over half a perfect crystal's. Glassy ones have 0.15 to 0.4 of it, and some lie between.", "The hybrid's gaps of these glasses can miss those of real films by about 2 eV either way. Silica's is 9.9 eV against a measured 8.9 (Afanas'ev and Stesmans, 2000).", "The quick quench leaves defects in some films, such as molecules of water, or silicon with under four anions."], "this_stack": {"electron_barrier_ev": 2.573, "hole_barrier_ev": 0.909, "r2scan_gap_at_one_k_point_ev": 1.564}, "mean_of_all_stacks": {"electron_barrier_ev": 2.471, "hole_barrier_ev": 1.01, "percent_with_a_gap": 100.0}, "partly_crystallised": true, "strongest_bragg_peak_of_the_cations": 0.509, "closest_pair_across_without_hydrogen": {"atoms": "Se–O", "angstrom": 3.02}, "hydrogens_on_no_anion": 0, "oxygens_with_two_or_more_hydrogens": 0, "quench_ps": 14.7, "structure_from_learned_potential": {"lattice_angstrom": [[11.424, 0.0, 0.0], [-5.712, 9.894, 0.0], [0.0, 0.0, 23.357]], "sites_fractional": [["W", 0.1609, 0.6836, 0.0671], ["Se", 0.8269, 0.3465, 0.9934], ["Se", 0.8272, 0.3473, 0.1359], ["W", 0.3261, 0.0136, 0.0669], ["Se", 0.9961, 0.6819, 0.9945], ["Se", 0.9919, 0.6813, 0.1369], ["W", 0.1602, 0.1793, 0.0646], ["Se", 0.8285, 0.8486, 0.9933], ["Se", 0.8278, 0.8497, 0.1364], ["W", 0.3279, 0.5153, 0.0658], ["Se", 0.9957, 0.1818, 0.993], ["Se", 0.9947, 0.1807, 0.1359], ["W", 0.4952, 0.8495, 0.0668], ["Se", 0.16, 0.5172, 0.9966], ["Se", 0.16, 0.5134, 0.1366], ["W", 0.4954, 0.3495, 0.0656], ["Se", 0.1609, 0.0123, 0.9941], ["Se", 0.1587, 0.0138, 0.137], ["W", 0.6629, 0.6827, 0.0652], ["Se", 0.3284, 0.3481, 0.9946], ["Se", 0.326, 0.3474, 0.135], ["W", 0.8282, 0.0153, 0.0646], ["Se", 0.4938, 0.6823, 0.9952], ["Se", 0.4956, 0.6811, 0.1368], ["W", 0.6607, 0.181, 0.0654], ["Se", 0.3279, 0.8485, 0.9961], ["Se", 0.3289, 0.8488, 0.1388], ["W", 0.8288, 0.5148, 0.0645], ["Se", 0.4915, 0.1808, 0.9962], ["Se", 0.495, 0.183, 0.1371], ["W", 0.9937, 0.8478, 0.0654], ["Se", 0.6615, 0.5152, 0.9937], ["Se", 0.6644, 0.5163, 0.1355], ["W", 0.9931, 0.3463, 0.065], ["Se", 0.6597, 0.0139, 0.9943], ["Se", 0.6632, 0.0167, 0.1368], ["O", 0.9176, 0.193, 0.656], ["O", 0.1893, 0.7964, 0.6543], ["O", 0.9579, 0.1914, 0.4687], ["Ho", 0.8877, 0.1411, 0.5615], ["O", 0.9662, 0.0159, 0.8351], ["Ho", 0.7139, 0.4154, 0.7144], ["O", 0.8143, 0.5669, 0.641], ["Ho", 0.7533, 0.1037, 0.4305], ["Ho", 0.4878, 0.332, 0.3211], ["O", 0.6641, 0.3827, 0.8173], ["O", 0.2622, 0.1706, 0.4708], ["Ho", 0.2438, 0.1414, 0.5673], ["O", 0.0598, 0.0835, 0.3391], ["O", 0.4873, 0.7032, 0.4663], ["O", 0.8333, 0.3277, 0.4134], ["Ho", 0.9914, 0.7147, 0.6969], ["Ho", 0.6758, 0.7144, 0.6899], ["Ho", 0.0424, 0.7259, 0.4476], ["Ho", 0.8969, 0.3442, 0.3239], ["Ho", 0.8051, 0.6073, 0.8353], ["O", 0.9133, 0.5258, 0.5069], ["O", 0.2265, 0.9135, 0.4089], ["Ho", 0.7659, 0.8954, 0.8074], ["Ho", 0.4093, 0.1089, 0.4352], ["O", 0.3733, 0.7658, 0.3487], ["Ho", 0.6942, 0.7432, 0.4306], ["O", 0.2492, 0.4263, 0.4673], ["O", 0.022, 0.0553, 0.5825], ["Ho", 0.2959, 0.0003, 0.693], ["O", 0.3564, 0.0763, 0.7856], ["O", 0.786, 0.9383, 0.7175], ["O", 0.4798, 0.9779, 0.7061], ["O", 0.2371, 0.4578, 0.6613], ["O", 0.7266, 0.4282, 0.3025], ["O", 0.6736, 0.0259, 0.803], ["O", 0.6454, 0.5386, 0.4983], ["O", 0.2865, 0.5335, 0.2868], ["O", 0.7401, 0.1309, 0.3336], ["O", 0.6161, 0.8925, 0.2669], ["O", 0.9822, 0.5146, 0.2557], ["O", 0.3757, 0.3769, 0.5676], ["O", 0.3566, 0.7453, 0.8595], ["Ho", 0.8865, 0.8286, 0.5641], ["O", 0.1902, 0.6634, 0.4822], ["Ho", 0.0229, 0.3635, 0.7202], ["O", 0.495, 0.7104, 0.7373], ["O", 0.5439, 0.598, 0.3647], ["O", 0.2619, 0.4489, 0.8832], ["O", 0.0693, 0.8351, 0.5298], ["Ho", 0.3238, 0.3536, 0.7037], ["O", 0.3407, 0.0313, 0.5959], ["O", 0.5403, 0.3243, 0.4087], ["O", 0.6347, 0.6909, 0.8615], ["O", 0.6679, 0.3062, 0.6288], ["O", 0.6696, 0.0082, 0.6026], ["O", 0.3515, 0.6978, 0.5966], ["Ho", 0.5992, 0.4711, 0.5926], ["Ho", 0.0083, 0.0475, 0.6838], ["Ho", 0.0305, 0.426, 0.4619], ["Ho", 0.1125, 0.621, 0.8216], ["Ho", 0.7162, 0.3863, 0.4685], ["O", 0.0909, 0.9309, 0.7342], ["O", 0.5364, 0.1159, 0.8703], ["Ho", 0.8333, 0.0014, 0.3014], ["Ho", 0.3814, 0.81, 0.4414], ["O", 0.0913, 0.3696, 0.3691], ["O", 0.033, 0.5285, 0.6668], ["Ho", 0.4448, 0.9402, 0.7983], ["O", 0.244, 0.1593, 0.6628], ["Ho", 0.4071, 0.5851, 0.8148], ["Ho", 0.4337, 0.3942, 0.4712], ["Ho", 0.1214, 0.2064, 0.4197], ["Ho", 0.5298, 0.9877, 0.3207], ["O", 0.3151, 0.3353, 0.3646], ["Ho", 0.7605, 0.245, 0.8266], ["Ho", 0.8849, 0.6646, 0.3148], ["O", 0.7857, 0.7736, 0.2841], ["O", 0.7816, 0.2692, 0.7359], ["Ho", 0.243, 0.8151, 0.5654], ["Ho", 0.5644, 0.8133, 0.555], ["O", 0.9003, 0.8301, 0.6535], ["Ho", 0.7026, 0.0658, 0.6954], ["O", 0.4185, 0.1081, 0.3292], ["Ho", 0.332, 0.5377, 0.3814], ["O", 0.1105, 0.2322, 0.7456], ["Ho", 0.1929, 0.9982, 0.324], ["O", 0.7519, 0.2247, 0.521], ["O", 0.2827, 0.1957, 0.2608], ["O", 0.2323, 0.148, 0.8719], ["O", 0.7825, 0.71, 0.7673], ["Ho", 0.4345, 0.2479, 0.8407], ["Ho", 0.8941, 0.4386, 0.595], ["O", 0.1011, 0.8058, 0.285], ["O", 0.2131, 0.536, 0.7692], ["Ho", 0.5665, 0.6851, 0.279], ["Ho", 0.1194, 0.2476, 0.8377], ["Ho", 0.1788, 0.6626, 0.2994], ["Ho", 0.1647, 0.3048, 0.2873], ["O", 0.5517, 0.4665, 0.6868], ["O", 0.5215, 0.4777, 0.2484], ["O", 0.7678, 0.8986, 0.5115], ["O", 0.0177, 0.7402, 0.8605], ["O", 0.4464, 0.9255, 0.5212], ["O", 0.515, 0.2516, 0.5161], ["O", 0.0323, 0.5904, 0.3672], ["Ho", 0.2886, 0.6749, 0.6912], ["Ho", 0.2548, 0.4855, 0.5683], ["O", 0.6385, 0.6869, 0.5979], ["Ho", 0.1219, 0.952, 0.8253], ["O", 0.8662, 0.7112, 0.4026], ["O", 0.3783, 0.3838, 0.7965], ["O", 0.2317, 0.7892, 0.7678], ["O", 0.918, 0.5584, 0.77], ["O", 0.9761, 0.3365, 0.8286], ["O", 0.5347, 0.0186, 0.4141], ["O", 0.7542, 0.9307, 0.3869], ["O", 0.9596, 0.2224, 0.2663], ["Ho", 0.562, 0.1225, 0.5727], ["O", 0.0379, 0.3793, 0.5557], ["H", 0.3033, 0.1778, 0.223], ["H", 0.7276, 0.4252, 0.2612], ["H", 0.4602, 0.4358, 0.217], ["H", 0.9725, 0.4841, 0.2168], ["H", 0.6197, 0.6977, 0.9018], ["H", 0.2298, 0.4796, 0.9144], ["H", 0.3742, 0.7575, 0.9001], ["H", 0.5378, 0.0841, 0.9083]]}, "structure_after_r2scan": {"lattice_angstrom": [[11.424, 0.0, 0.0], [-5.712, 9.894, 0.0], [0.0, 0.0, 23.357]], "sites_fractional": [["W", 0.125, 0.6791, 0.0651], ["Se", 0.792, 0.3437, 0.9924], ["Se", 0.7923, 0.3442, 0.1356], ["W", 0.2909, 0.0115, 0.0653], ["Se", 0.9593, 0.6788, 0.9928], ["Se", 0.958, 0.6779, 0.1368], ["W", 0.1251, 0.1774, 0.0644], ["Se", 0.7935, 0.8459, 0.993], ["Se", 0.7925, 0.8463, 0.1364], ["W", 0.2927, 0.5112, 0.0649], ["Se", 0.9601, 0.1784, 0.992], ["Se", 0.9586, 0.1781, 0.136], ["W", 0.459, 0.8452, 0.0655], ["Se", 0.1255, 0.5129, 0.9938], ["Se", 0.1256, 0.5111, 0.136], ["W", 0.4589, 0.3459, 0.0653], ["Se", 0.125, 0.0107, 0.9928], ["Se", 0.1237, 0.0107, 0.1367], ["W", 0.6266, 0.6793, 0.0646], ["Se", 0.2924, 0.3443, 0.9934], ["Se", 0.2909, 0.3446, 0.1367], ["W", 0.793, 0.0126, 0.0643], ["Se", 0.4586, 0.6783, 0.9938], ["Se", 0.4597, 0.678, 0.1368], ["W", 0.6248, 0.1777, 0.0644], ["Se", 0.2922, 0.8458, 0.9937], ["Se", 0.292, 0.845, 0.1371], ["W", 0.7936, 0.5119, 0.064], ["Se", 0.4567, 0.1788, 0.9939], ["Se", 0.4594, 0.1789, 0.1365], ["W", 0.9586, 0.8443, 0.0648], ["Se", 0.6258, 0.5116, 0.9928], ["Se", 0.6289, 0.5133, 0.1354], ["W", 0.9588, 0.3437, 0.0641], ["Se", 0.6245, 0.0103, 0.9933], ["Se", 0.6266, 0.0124, 0.1367], ["O", 0.9318, 0.1988, 0.6557], ["O", 0.2053, 0.8093, 0.6547], ["O", 0.9639, 0.1879, 0.4693], ["Ho", 0.8968, 0.1475, 0.5613], ["O", 0.9859, 0.034, 0.8313], ["Ho", 0.7312, 0.4272, 0.7096], ["O", 0.8311, 0.5813, 0.6408], ["Ho", 0.7561, 0.0874, 0.4325], ["Ho", 0.4865, 0.3016, 0.3233], ["O", 0.6828, 0.3974, 0.8121], ["O", 0.2712, 0.1644, 0.4738], ["Ho", 0.2642, 0.1645, 0.5703], ["O", 0.065, 0.0686, 0.344], ["O", 0.5014, 0.7078, 0.4772], ["O", 0.835, 0.3126, 0.4122], ["Ho", 0.0075, 0.729, 0.6948], ["Ho", 0.694, 0.7208, 0.6877], ["Ho", 0.047, 0.7113, 0.4528], ["Ho", 0.9012, 0.321, 0.3249], ["Ho", 0.8276, 0.6189, 0.83], ["O", 0.9162, 0.514, 0.5027], ["O", 0.235, 0.9025, 0.4154], ["Ho", 0.7853, 0.909, 0.805], ["Ho", 0.4145, 0.0865, 0.4509], ["O", 0.3762, 0.7447, 0.3536], ["Ho", 0.6984, 0.7299, 0.4378], ["O", 0.2525, 0.4206, 0.4643], ["O", 0.039, 0.0669, 0.5825], ["Ho", 0.3081, 0.0119, 0.6927], ["O", 0.3636, 0.0842, 0.7863], ["O", 0.7998, 0.945, 0.7161], ["O", 0.506, 0.0178, 0.7054], ["O", 0.2473, 0.4682, 0.6547], ["O", 0.7228, 0.4184, 0.3075], ["O", 0.6907, 0.0382, 0.7997], ["O", 0.652, 0.532, 0.4937], ["O", 0.2696, 0.5072, 0.2885], ["O", 0.746, 0.1113, 0.3355], ["O", 0.6215, 0.8711, 0.2698], ["O", 0.9768, 0.5068, 0.2644], ["O", 0.3887, 0.3933, 0.5646], ["O", 0.3781, 0.7626, 0.8539], ["Ho", 0.9041, 0.8451, 0.5649], ["O", 0.2008, 0.6563, 0.4927], ["Ho", 0.0369, 0.3739, 0.7168], ["O", 0.5044, 0.7081, 0.7297], ["O", 0.5445, 0.5872, 0.375], ["O", 0.276, 0.47, 0.881], ["O", 0.0664, 0.8169, 0.5334], ["Ho", 0.339, 0.3732, 0.7], ["O", 0.3483, 0.0415, 0.5964], ["O", 0.5359, 0.2924, 0.4112], ["O", 0.6457, 0.705, 0.8566], ["O", 0.6961, 0.3232, 0.6242], ["O", 0.6796, 0.0159, 0.6043], ["O", 0.3682, 0.7143, 0.5954], ["Ho", 0.6119, 0.4777, 0.5879], ["Ho", 0.025, 0.0604, 0.683], ["Ho", 0.0338, 0.4159, 0.4585], ["Ho", 0.1355, 0.6414, 0.8166], ["Ho", 0.7187, 0.3692, 0.4683], ["O", 0.1057, 0.942, 0.7339], ["O", 0.5577, 0.1386, 0.8672], ["Ho", 0.8379, 0.9842, 0.3055], ["Ho", 0.3864, 0.7957, 0.4455], ["O", 0.0868, 0.3409, 0.3692], ["O", 0.0524, 0.5434, 0.6643], ["Ho", 0.4636, 0.9604, 0.7952], ["O", 0.2621, 0.1753, 0.6645], ["Ho", 0.422, 0.5986, 0.8099], ["Ho", 0.4418, 0.3861, 0.4673], ["Ho", 0.1261, 0.1941, 0.4231], ["Ho", 0.5339, 0.9684, 0.324], ["O", 0.3211, 0.3207, 0.3664], ["Ho", 0.7779, 0.2582, 0.8216], ["Ho", 0.8906, 0.6501, 0.3199], ["O", 0.7948, 0.7563, 0.2873], ["O", 0.8035, 0.2846, 0.7326], ["Ho", 0.2536, 0.8252, 0.5664], ["Ho", 0.5818, 0.82, 0.5588], ["O", 0.9167, 0.8434, 0.6533], ["Ho", 0.7229, 0.0778, 0.6953], ["O", 0.4226, 0.082, 0.3213], ["Ho", 0.3282, 0.5182, 0.3789], ["O", 0.1276, 0.2482, 0.7418], ["Ho", 0.2013, 0.983, 0.332], ["O", 0.7418, 0.205, 0.5162], ["O", 0.2811, 0.1764, 0.2637], ["O", 0.2518, 0.1674, 0.8719], ["O", 0.8023, 0.7234, 0.765], ["Ho", 0.4495, 0.2619, 0.8358], ["Ho", 0.914, 0.4562, 0.5932], ["O", 0.1046, 0.7906, 0.2943], ["O", 0.2263, 0.5429, 0.766], ["Ho", 0.5828, 0.6719, 0.2888], ["Ho", 0.1417, 0.2683, 0.8326], ["Ho", 0.1814, 0.648, 0.3066], ["Ho", 0.1635, 0.2798, 0.291], ["O", 0.5669, 0.4729, 0.6833], ["O", 0.5138, 0.461, 0.2551], ["O", 0.7806, 0.9114, 0.5127], ["O", 0.0394, 0.7568, 0.8571], ["O", 0.4455, 0.9444, 0.5173], ["O", 0.5224, 0.2605, 0.5235], ["O", 0.0548, 0.5743, 0.3787], ["Ho", 0.2968, 0.6773, 0.6868], ["Ho", 0.2661, 0.5033, 0.5603], ["O", 0.6621, 0.697, 0.5949], ["Ho", 0.1382, 0.9701, 0.8243], ["O", 0.8755, 0.7012, 0.406], ["O", 0.3865, 0.3946, 0.7941], ["O", 0.2584, 0.8036, 0.7632], ["O", 0.9403, 0.574, 0.7674], ["O", 0.9904, 0.344, 0.8273], ["O", 0.5377, 0.0012, 0.414], ["O", 0.7515, 0.9093, 0.3885], ["O", 0.9607, 0.1985, 0.2664], ["Ho", 0.5718, 0.1285, 0.578], ["O", 0.0439, 0.3802, 0.5543], ["H", 0.3079, 0.1552, 0.2279], ["H", 0.7287, 0.42, 0.2661], ["H", 0.4375, 0.423, 0.2295], ["H", 0.9649, 0.4894, 0.2239], ["H", 0.6305, 0.7106, 0.8969], ["H", 0.2291, 0.4989, 0.9063], ["H", 0.4019, 0.7677, 0.8938], ["H", 0.5564, 0.1009, 0.9042]]}, "definitions": "The barrier for holes is the channel's valence edge less the insulator's, and that for electrons is the insulator's conduction edge less the channel's. By our own rule, the glass's valence edge passes over one filled level for every 20 anions, which in oxides usually puts it 0.2 to 0.7 eV under the highest, and with nitrogen can put it further. Its conduction edge passes over up to as many empty levels that are spread over fewer than ten atoms.", "run_times": ["r²SCAN and HSE06 on the channel in our DFT code, 2 runs (3 to 12 atoms): 24 to 45 s each on 16 vCPUs (AMD EPYC, Intel Xeon).", "melt, quench and vibrations of the glass with PET-MAD, 6 runs (95 atoms): 888 to 1,069 s each on 4 vCPUs (Intel Xeon).", "r²SCAN relaxation of the glass in our DFT code, 6 runs (95 atoms): 86 to 418 s each on 16 vCPUs (AMD EPYC).", "levels of the glass in our DFT code, once with HSE06 and twice with dielectric-dependent PBE0, 6 runs (95 atoms): 182 to 625 s each on 16 vCPUs (AMD EPYC, Intel Xeon).", "melt and quench of the film with PET-MAD, 16 runs (127 atoms): 2,087 to 2,541 s each on 4 vCPUs (AMD EPYC).", "relaxation of the sheet on the film with PET-MAD and D3, 16 runs (163 atoms): 475 to 734 s each on 4 vCPUs (AMD EPYC).", "r²SCAN+rVV10 relaxation of the stack in our DFT code, 16 runs (163 atoms): 100 to 213 s each on 16 vCPUs (AMD EPYC, Intel Xeon)."]}